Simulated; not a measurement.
{"formula": "ScAu3Al", "space_group": "C2/m", "property": "plasma frequency and Fermi velocity", "method": {"name": "r²SCAN", "program": "The DFT code and BoltzTraP2 26.3.1", "known_error": "In our tests on 28 metals, its plasma frequencies missed the measured ones by 13% in the median and were mostly too high, most of all in the magnets Fe and FeSn, at 1.7 and 2.6 times the measured."}, "notes": ["BoltzTraP2 interpolated the bands from 328 irreducible k-points. The sums over the Fermi surface are at 300 K, without spin–orbit coupling. The plasma frequency is Drude's, unscreened. All electrons are taken to have one mean free path λ, which isn't calculated. Correlations that make electrons heavier are left out."], "structure": {"cell": {"a": 14.559, "b": 4.877, "c": 4.92, "beta": 92.31}, "sites": [["Sc", "4i", 0.1496, 0, 0.2721], ["Au", "4i", 0.0536, 0, 0.7584], ["Au", "4i", 0.2506, 0, 0.7915], ["Au", "4i", 0.4477, 0, 0.7458], ["Al", "4i", 0.361, 0, 0.2518]], "relaxed_in": "r²SCAN", "starting_structure": "a calculated one from the Alexandria database"}, "values": {"plasma_frequency_eV": 4.44, "rms_fermi_velocity_1e5_m_per_s": 7.57, "resistivity_times_mean_free_path_1e-16_ohm_m2": 20.1, "lowest_plasma_frequency_eV": 2.77, "highest_plasma_frequency_eV": 5.69, "resistivity_times_mean_free_path_along_best_axis_1e-16_ohm_m2": 13.7, "resistivity_times_mean_free_path_along_worst_axis_1e-16_ohm_m2": 41.6}, "ground_state": {"method": "r²SCAN", "program": "dft", "energy_above_hull_meV_per_atom": 33, "magnetic_order": "none"}, "notes_on_the_results": {"notes": ["The plasma frequency is 5.69 eV along b, 4.37 at 2° from c and 2.77 at 2° from the normal to the bc plane, with a root mean square of 4.44. On their own k-mesh, these sums have 0.23 states per eV and atom at the Fermi level.", "The resistivity times λ is 13.7 × 10⁻¹⁶ Ω m² along b, 19.1 at 2° from c and 41.6 at 2° from the normal to the bc plane, with a harmonic mean of 20.1."]}, "run_times": {"this_property": ["r²SCAN single point with band energies, 3 runs (10 atoms, 270 k-points): from 12 s (bands at 119 k-points) to 22 s (bands at 320 k-points) on 16 vCPUs (AMD EPYC), summing to 48 s.", "BoltzTraP2, band interpolation and Boltzmann transport, 2 runs (10 atoms, 4 bands): 7 s (328 irreducible k-points) and 8 s (119 irreducible k-points) on 4 vCPUs (Intel Xeon).", "Together these used 14 vCPU-minutes."]}}